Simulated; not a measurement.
{"formula": "Cu3TeS3F", "space_group": "R3m", "property": "piezoelectric response", "method": {"name": "r²SCAN, from the Berry phases and stresses of strained cells, the Born charges and the vibrations at Γ, at 0 K", "program": "dft", "known_error": "In our tests of r²SCAN on three crystals like wurtzite, d₃₃ was 2 to 20% from the measured one, and a soft crystal's coefficients, or those whose electrons' and atoms' parts largely cancel, can be much further off."}, "notes": ["The coefficients are the independent ones of one domain, in Voigt's notation, with x along a and y in the plane of a and b. e is for a held strain, and d for a free crystal. Both change sign in the inverted crystal.", "The values leave out spin–orbit coupling.", "The remaining notes are on the crystal's structure and ground state.", "r²SCAN puts Cu's and Ag's filled d levels too high, so such a compound's gap is typically 0.6 to 1.1 eV too narrow, and can close."], "values": {"largest_longitudinal_e_C_per_m2": 0.32, "largest_longitudinal_d_pC_per_N": 8.3, "largest_shear_d_pC_per_N": 19.9, "size_of_hydrostatic_d_pC_per_N": 1.7, "largest_longitudinal_g_mV_m_per_N": 66.0, "largest_thickness_coupling_k2_percent": 0.8, "largest_shear_thickness_coupling_k2_percent": 3.0, "largest_clamped_film_e31f_C_per_m2": 0.36, "largest_harvesting_figure_GPa": 0.89, "e_C_per_m2": {"e15": 0.25, "e22": 0.1, "e31": 0.1, "e33": 0.14}, "d_pC_per_N": {"d15": 19.9, "d22": -0.5, "d31": 0.3, "d33": 1.1}, "elastic_constants_GPa": {"C11": 108, "C12": 49.5, "C13": 45.8, "C33": 107, "C44": 13.0, "C14": -6.8}}, "structure": {"cell": {"a": 7.176, "c": 9.945}, "sites": [["Cu", "9b", 0.1592, 0.8408, 0], ["Te", "3a", 0, 0, 0.6603], ["S", "9b", 0.1719, 0.8281, 0.7723], ["F", "3a", 0, 0, 0.3532]], "relaxed_in": "r²SCAN", "starting_structure": "a calculated one from the Open Quantum Materials Database"}, "ground_state": {"method": "r²SCAN", "program": "dft", "energy_above_hull_meV_per_atom": 91, "magnetic_order": "none"}, "notes_on_the_results": {"notes": ["The longitudinal e is largest in size along (x, y, z) = (0.00, 0.82, 0.57), at +0.32 C/m². Of that, −0.58 comes from the electrons with the atoms held, and +0.90 from the atoms' shifts, to which the vibration at 205 cm⁻¹ (74% F and 15% Cu, by kinetic energy) gives +0.63.", "A plate's most nearly longitudinal thickness vibration has a coupling k² of up to 0.8%, with the plate's normal along (x, y, z) = (0.00, 0.72, 0.69). Along it, the static permittivity with the cell held is 13.1, and the stiffness against stretching is 97 GPa. A shear thickness vibration's k² is up to 3.0%, with the normal along (x, y, z) = (0.00, −1.00, 0.01). Its motion is along (x, y, z) = (0.00, −0.06, 1.00), with an e of 0.24 C/m² in size and a stiffness at zero field of 12.7 GPa. The static permittivity along that normal is 17.5.", "In a film that its substrate holds in the plane, the transverse coefficient e₃₁,f, which is the charge on its faces for a stretch in the plane, is up to 0.36 C/m² in size, with the film's normal along (x, y, z) = (0.00, 0.92, 0.39). With that normal, e₃₁,f is −0.36 C/m² for a stretch along (x, y, z) = (0.00, −0.39, 0.92), against −0.15 for one across that. Of the −0.36, +0.69 comes from the electrons with the atoms held, and −1.05 from the atoms' shifts, to which the vibration at 205 cm⁻¹ (74% F and 15% Cu, by kinetic energy) gives −0.73. The harvesting figure e₃₁,f²/ε is up to 0.89 GPa, with the normal along (x, y, z) = (0.00, 0.91, 0.41), where the film's relative permittivity is 16.1.", "In size, the largest longitudinal d is 8.3 pC/N, along (x, y, z) = (0.00, −0.81, 0.58). The largest voltage coefficient g of a plate with electrodes on its faces, which is d over the free crystal's permittivity, both along its normal, is 66.0 mV m/N, along (x, y, z) = (0.00, −0.73, 0.69). The largest shear coefficient of any cut is 19.9 pC/N in size, with the field along any direction normal to c, and the shear in a plane that contains the field. The hydrostatic coefficient, which is the polarisation that an equal pressure on all sides gives, is 1.7 pC/N in size. For a field along the polar axis, in whichever sense gives the larger result, the least of the three principal strain coefficients is 0.3 pC/N. That is no further from zero than its error of 0.8 pC/N, so its sign isn't settled."]}, "run_times": {"this_property": ["r²SCAN DFPT Γ-point phonons, permittivity and Born charges with their ground state (8 atoms, 175 k-points, 432-point k-mesh for the density and further k-points of its own for the field's response): 5.2 min on 16 vCPUs (Intel Xeon).", "r²SCAN single point with Berry-phase polarisation (8 atoms, 9×9×9 k-mesh): 13 s on 4 vCPUs (AMD EPYC).", "r²SCAN single point with Berry-phase polarisation, 4 runs (8 atoms, 9×9×9 k-mesh): 22 to 27 s each on 16 vCPUs (Intel Xeon), summing to 1.7 min.", "Together these used 1.8 vCPU-hours."]}}